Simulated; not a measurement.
{"material": "amorphous Ga₂O₃", "defect": "Ti in place of Ga", "method": "These results are calculated by density functional theory, in the hybrid HSE06 unless a key names another functional. The film is modelled by 6 periodic cells, with no surface, which were chosen from 8 for a low energy and a wide gap. First the learned potential PET-MAD-S 1.6 quenched them from the melt at about 50 K/ps, with springs to keep hot anions from pairing. r²SCAN then aged each by keeping whichever of over 100 local disturbances lowered it, and r²SCAN+rVV10 relaxed it to zero stress. Plain r²SCAN then relaxed its atoms once more. Each site is a random Ga atom of a cell. The film only relaxes about the defect, and isn't melted or annealed with it, so an impurity that was there during growth may be bonded otherwise. Our plane-wave PAW DFT code relaxed each charge at fixed volume and spin, first in r²SCAN (500 eV) from distorted starts and from the neighbouring charges' structures, and then in HSE06 (450 eV) from the best of those, at the k-point (¼, ¼, ¼), with Γ too for the band edges. Spin–orbit coupling and zero-point motion are left out. Charged cells have Kumagai and Oba's correction, and vertical levels that of Gake et al., both in our own code, with the film's dielectric constants from perturbation theory in r²SCAN, at Γ in one to three of its cells.", "known_error": "In our tests, mostly on vacancies, H and main-group guests in oxides and nitrides, a site's thermodynamic level in HSE06 moved by 0.05 eV in VASP at the same structures (root mean square), by 0.2 in a cell four times as large, and by 0.2 with 60% more starts, which moved a mean of six sites by 0.1. Most hardly moved, and a few by 1 eV or more. Those starts moved HSE06's vertical levels by 0.4 eV, and formation energies in both HSE06 and r²SCAN by 0.2, apart from two sites in Si₃N₄. Where we compared them, HSE06's gaps of such cells lay from about 1.5 eV under measured ones (SiO₂ and AlN) to about 1 over (Nb₂O₅), so whether a level near an edge is in a real film's gap isn't settled.", "check_against_measurements": "In HSE06, eleven vertical levels in amorphous oxides were 0.9 eV from measured absorption, photoemission and detrapping energies (root mean square), which misses our bar of 0.6, though an absorption also has the attraction that these leave out. The error in a change was 1.2 eV, against 2.1 for predicting none. HSE06's thermodynamic levels in two silicate glasses failed against redox potentials in melts: under 80% of pairs were in order, and changes were worse than predicting none. A melt compensates each charge and these cells don't, and the errors follow the defect's charge, by about 1 eV for each unit.", "definitions": "A level is the Fermi level at which two relaxed charges are equal in energy, whatever barrier lies between them. A vertical level keeps the atoms of its first charge, and has no attraction between electron and hole. Each method's edges are its own highest filled and lowest empty levels of the same cell with nothing added. They can be tail states, and they and the film's own traps can lie on the miscoordinated atoms that a fast quench leaves. U is the level at which a charge gains an electron less that at which it loses one. It is given only at sites where every carrier is on or beside the defect, and the spin on the Ti changes in both steps with no bond between anions made or broken, so its mean needn't be the difference of the mean levels. A carrier counts as spread if under about half of it lies in a sphere of 15 atoms' volume. So small a cell can't hold a shallow, hydrogen-like state. A state with no unpaired electron is spin-restricted. Each method has its own state of each charge, which is the lowest that it found, except that one with a spread carrier has to be 0.7 eV lower to count, and one with a carrier trapped elsewhere 0.5 eV. Charges that weren't tried can be lower, as the film itself can trap further carriers. A bond is any contact within 0.45 Å of the covalent radii's sum that no third atom bridges at over 80°. Formation energies have the Fermi level at the method's own valence edge, and exchange atoms with ω-Ti and α-Ga. They leave out what the glass itself gained, where undoing the defect shows a gain. If the Ti held all the change, its formal valence would be the charge plus 3. An atom's spin or share is that in its Voronoi cell.", "charges_tried": ["+1", "0", "−1"], "site": "2 of 6", "place_angstrom": [0.92, 8.17, 8.23], "bonds_of_the_Ga_that_was_there_in_r2scan": "O at 1.87, O at 1.89, O at 1.90, O at 1.93, O at 1.98 Å", "the_host_cells_atoms_by_number_of_bonds_in_r2scan": {"Ga": {"4": 19, "5": 19, "6": 4}, "O": {"2": 2, "3": 53, "4": 8}}, "structure_before_relaxing_made_from_the_r2scan_host": {"lattice_angstrom": [[10.772, 0.074, 0.26], [0.074, 10.744, 0.221], [0.26, 0.223, 10.659]], "positions_angstrom": {"Ga1": [8.66, 9.15, 8.93], "Ga2": [5.09, 0.14, 0.2], "Ga3": [2.61, 4.61, 4.23], "Ga4": [6.27, 3.37, 10.54], "Ga5": [1.39, 2.46, 10.1], "Ga6": [2.58, 6.67, 6.36], "Ga7": [7.23, 2.0, 4.93], "Ga8": [5.84, 1.56, 8.2], "Ga9": [10.03, 5.46, 1.34], "Ga10": [8.7, 2.37, 1.81], "Ga11": [0.92, 3.1, 2.36], "Ga12": [4.63, 1.23, 5.63], "Ga13": [4.9, 5.85, 9.79], "Ga14": [5.24, 5.26, 2.27], "Ga15": [0.95, 8.96, 5.02], "Ga16": [7.4, 4.46, 7.57], "Ga17": [3.65, 9.39, 5.98], "Ga18": [5.76, 6.94, 7.0], "Ga19": [5.61, 9.08, 8.8], "Ga20": [10.11, 10.98, 7.26], "Ga21": [9.74, 5.95, 9.29], "Ga22": [10.93, 10.79, 10.36], "Ga23": [0.41, 8.39, 1.91], "Ga24": [4.31, 2.28, 2.69], "Ga25": [1.49, 1.57, 4.85], "Ga26": [3.27, 7.55, 3.47], "Ga27": [2.95, 7.79, 0.25], "Ga28": [2.09, 5.26, 9.38], "Ga29": [6.81, 7.63, 3.38], "Ga30": [5.12, 10.07, 3.13], "Ga31": [4.14, 4.08, 7.22], "Ga32": [7.16, 9.95, 5.97], "Ga33": [2.99, 10.2, 9.19], "Ga34": [10.86, 6.23, 4.3], "Ga35": [8.72, 1.88, 9.46], "Ga36": [8.7, 7.21, 5.88], "Ga37": [10.79, 3.38, 7.6], "Ga38": [7.86, 4.56, 4.27], "Ga39": [8.25, 9.91, 1.34], "Ga40": [9.87, 0.3, 3.76], "Ga41": [7.17, 7.0, 0.48], "O42": [4.91, 7.31, 8.68], "O43": [9.12, 5.75, 4.71], "O44": [6.49, 4.9, 9.56], "O45": [9.9, 7.72, 8.8], "O46": [0.0, 9.32, 3.41], "O47": [5.4, 2.18, 4.23], "O48": [10.19, 9.26, 0.9], "O49": [7.25, 8.33, 9.73], "O50": [1.88, 8.6, 6.65], "O51": [7.67, 6.41, 7.15], "O52": [7.63, 8.35, 4.84], "O53": [10.49, 6.78, 2.52], "O54": [9.76, 1.83, 7.86], "O55": [1.87, 6.68, 4.57], "O56": [4.22, 7.48, 5.95], "O57": [7.63, 2.39, 0.34], "O58": [6.4, 0.94, 6.41], "O59": [3.78, 5.7, 3.22], "O60": [2.92, 0.62, 5.48], "O61": [0.81, 2.96, 5.79], "O62": [2.79, 2.83, 3.59], "O63": [4.08, 10.0, 7.77], "O64": [4.41, 2.29, 7.21], "O65": [3.24, 6.23, 10.67], "O66": [2.99, 4.82, 6.01], "O67": [8.68, 9.83, 7.24], "O68": [0.93, 4.59, 3.46], "O69": [6.25, 10.74, 9.34], "O70": [5.49, 6.38, 0.83], "O71": [2.75, 9.14, 4.31], "O72": [7.65, 3.6, 5.84], "O73": [6.44, 10.37, 1.71], "O74": [6.34, 8.75, 7.12], "O75": [7.81, 8.09, 1.88], "O76": [0.24, 10.02, 8.37], "O77": [5.3, 10.18, 4.97], "O78": [8.8, 10.69, 10.13], "O79": [8.27, 0.46, 4.75], "O80": [1.9, 0.68, 9.81], "O81": [10.39, 1.86, 10.51], "O82": [0.31, 10.75, 5.48], "O83": [5.05, 8.21, 3.03], "O84": [5.1, 2.04, 10.06], "O85": [1.62, 6.39, 7.92], "O86": [5.66, 5.04, 6.9], "O87": [9.98, 3.72, 1.88], "O88": [4.32, 9.54, 10.5], "O89": [10.46, 7.62, 5.7], "O90": [0.43, 1.56, 3.26], "O91": [6.69, 5.75, 3.37], "O92": [9.4, 4.57, 8.15], "O93": [3.77, 4.57, 8.93], "O94": [4.09, 0.6, 1.95], "O95": [7.28, 2.7, 8.48], "O96": [0.46, 5.71, 10.17], "O97": [2.0, 8.68, 9.66], "O98": [8.96, 0.56, 2.13], "O99": [8.76, 5.98, 10.94], "O100": [7.85, 2.97, 3.35], "O101": [5.19, 3.55, 1.62], "O102": [2.24, 8.05, 1.91], "O103": [1.3, 3.58, 8.66], "O104": [1.89, 3.05, 0.83], "Ti105": [0.92, 8.17, 8.23]}}, "gap_in_hse06_ev": 3.72, "gap_in_r2scan_ev": 2.51, "levels": [{"charges": "+1/0", "above_valence_edge_in_hse06_ev": 3.58, "below_conduction_edge_in_hse06_ev": 0.14, "above_valence_edge_in_r2scan_ev": 2.92}, {"charges": "0/−1", "above_valence_edge_in_hse06_ev": null, "below_conduction_edge_in_hse06_ev": null, "notes_on_hse06": ["Here there is no value, as a carrier is spread over the cell at charge −1."]}], "vertical_levels": [{"from_charge": "0", "to_charge": "+1", "above_valence_edge_in_hse06_ev": 2.53, "below_conduction_edge_in_hse06_ev": 1.19}], "states_in_hse06": [{"charge": "+1", "unpaired_electrons": 0, "lowest_of_the_charges_tried_at_fermi_levels": "below 3.58 eV", "formation_energy_in_r2scan_ev": -5.38, "correction_included_in_hse06_ev": 0.18, "bonds_of_the_added_Ti": "O at 1.89, O at 1.93, O at 1.94, O at 1.94, O at 1.97, O at 2.08 Å", "unpaired_electrons_tried_in_either_method": [0], "starts": {"HSE06": 1, "r²SCAN": 6}, "largest_force_ev_per_angstrom": 0.043, "relaxed_positions_of_atoms_that_moved_over_0.15_angstrom": {"Ga1": [8.52, 9.2, 9.01], "Ga3": [2.73, 4.46, 4.21], "Ga34": [10.94, 6.03, 4.12], "Ga36": [8.81, 7.32, 6.06], "Ga38": [7.96, 4.66, 4.39], "O43": [9.29, 5.88, 4.87], "O45": [9.78, 7.75, 8.97], "O46": [-0.11, 9.18, 3.53], "O55": [1.58, 6.88, 4.62], "O67": [8.54, 9.94, 7.35], "O68": [1.11, 4.51, 3.37], "O79": [8.36, 0.52, 4.86], "O89": [10.43, 8.06, 6.47], "O97": [1.91, 8.62, 9.49], "O100": [7.95, 3.07, 3.44], "Ti105": [0.72, 8.17, 7.99]}}, {"charge": "0", "unpaired_electrons": 1, "carriers": "on or beside the defect", "lowest_of_the_charges_tried_at_fermi_levels": "above 3.58 eV", "formation_energy_in_r2scan_ev": -2.46, "bonds_of_the_added_Ti": "O at 1.97, O at 2.01, O at 2.02, O at 2.03, O at 2.03, O at 2.16 Å", "atoms_with_most_spin": [{"atom": "Ti105", "spin": 0.88}], "unpaired_electrons_tried_in_either_method": [1], "starts": {"HSE06": 1, "r²SCAN": 6}, "largest_force_ev_per_angstrom": 0.015, "relaxed_positions_of_atoms_that_moved_over_0.15_angstrom": {"Ga1": [8.46, 9.22, 9.0], "Ga3": [2.73, 4.46, 4.2], "Ga33": [2.9, 10.14, 9.08], "Ga34": [10.95, 6.04, 4.12], "Ga36": [8.8, 7.31, 6.02], "Ga38": [7.96, 4.65, 4.37], "O43": [9.28, 5.86, 4.83], "O45": [9.66, 7.76, 8.98], "O46": [-0.09, 9.18, 3.53], "O49": [7.1, 8.35, 9.82], "O50": [2.04, 8.61, 6.63], "O55": [1.62, 6.87, 4.58], "O67": [8.55, 9.98, 7.36], "O68": [1.09, 4.5, 3.39], "O89": [10.41, 8.01, 6.4], "O97": [1.92, 8.63, 9.55], "Ti105": [0.67, 8.14, 8.03]}}, {"charge": "−1", "unpaired_electrons": 2, "carriers": "some spread over the cell", "bonds_of_the_added_Ti": "O at 1.97, O at 2.01, O at 2.02, O at 2.03, O at 2.03, O at 2.15 Å", "atoms_with_most_spin": [{"atom": "Ti105", "spin": 0.89}], "other_minima": [{"uncorrected_energy_over_this_in_hse06_ev": 0.45, "unpaired_electrons": 0}], "unpaired_electrons_tried_in_either_method": [0, 2], "starts": {"HSE06": 4, "r²SCAN": 11}, "largest_force_ev_per_angstrom": 0.008, "relaxed_positions_of_atoms_that_moved_over_0.15_angstrom": {"Ga1": [8.44, 9.22, 9.01], "Ga3": [2.74, 4.46, 4.21], "Ga33": [2.89, 10.14, 9.08], "Ga34": [10.95, 6.03, 4.13], "Ga36": [8.8, 7.31, 6.04], "Ga38": [7.96, 4.65, 4.38], "O43": [9.29, 5.85, 4.86], "O45": [9.66, 7.77, 9.0], "O46": [-0.1, 9.18, 3.53], "O49": [7.09, 8.35, 9.83], "O50": [2.04, 8.61, 6.64], "O55": [1.61, 6.87, 4.59], "O67": [8.55, 9.99, 7.37], "O68": [1.1, 4.5, 3.38], "O89": [10.41, 8.03, 6.42], "Ti105": [0.67, 8.14, 8.04]}}]}